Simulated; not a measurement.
{"material": "amorphous As₃₅Sb₃₀Se₃₅", "family": "infrared chalcogenide glasses", "design": {"base": "As", "second": "Sb", "second_percent": 30, "third": "Se", "third_percent": 35, "fourth": null, "fourth_percent": 0}, "nominal_atomic_percent": {"As": 35.0, "Sb": 30.0, "Se": 35.0}, "method": "One cell of this glass, which learned potentials quenched from the melt and DFT then relaxed. One cell's values scatter about the glass's. The melts were cooled under a load, which was chosen to bring six trial glasses near their measured densities. So fast a quench leaves more disorder than a real glass has, and the composition may really crystallise or unmix. VASP then calculated the cells in r²SCAN+rVV10 at one k-point, without spin. A cell counts as relaxed if no force is over 0.15 eV/Å. A learned potential proposes how the ions follow a strain or a field, and directions in which it slides are pinned. That can leave one cell's modulus a fifth too high. The moduli are Voigt's averages, an upper bound. Neighbours are counted within 0.4 Å of the sum of their covalent radii but not across four-membered rings, and their means are over the atoms. The mean bond length averages each kind of bond's median. The formation energy is from the elements' crystals and molecules, whose runs had their own cutoff and k-meshes, with no correction. The electrons' responses are plain r²SCAN's. The spectrum is of independent electrons on a finer mesh, with the empty bands raised by HSE06's shift. Tauc's line is fitted where α is 100,000 to 400,000 per cm. The index is at 1550 nm, from that spectrum alone. The index leaves out the defects' absorption, below the Tauc gap or under 0.25 eV in r²SCAN. A nearly gapless cell's index can be a fifth from the others'.", "check_against_measurements": {"summary": "Against measurements on chalcogenide films and glasses, this method's mean error, and its root-mean-square error in a change, were: density 3% low and 4% (32 cases, and 1 with no value); Young's modulus 14% low and 20% (32 cases); index 7% high and 11% (18 cases); dielectric constant κ 4% high and 24% (8 cases, and 2 with no value); Tauc gap 22% low and 29% (27 cases). Over amorphous materials of all sorts, they were 1% high and 2% for 50 bond lengths, and 1% high and 13% for 53 coordination numbers. Between like materials the Tauc gap did no better than predicting no change. There were too few cases to judge dielectric constant κ. No formation energy or thermal conductivity was compared.", "properties": {"density": {"bar": "met", "least_change_taken_as_resolved": "10%"}, "Young's modulus": {"bar": "missed, with an error in a change of 20%, against a bar of 13% and 44% for predicting no change", "least_change_taken_as_resolved": "22%"}, "refractive index": {"bar": "missed, with an error in a change of 11%, against a bar of 3.5% and 22% for predicting no change", "least_change_taken_as_resolved": "13%"}, "mean bond length": {"bar": "missed, with an error in a change of 2.7% among films, against a bar of 2% and 22% for predicting no change", "least_change_taken_as_resolved": "4%"}, "mean coordination number": {"bar": "missed, with an error in a change of 13% (15% among films), against a bar of 10% and 69% for predicting no change", "least_change_taken_as_resolved": "17%"}}, "failed": {"Tauc gap, between like materials": "an error in a change of 29%, against a bar of 9% and 24% for predicting no change"}}, "atoms_in_the_cell": {"As": 36, "Sb": 30, "Se": 36}, "density_g_per_cm3": 5.21, "youngs_modulus_gpa": 23.127, "mean_coordination": 2.686, "mean_bond_length_angstrom": 2.601, "formation_energy_ev_per_atom": -0.034, "bulk_modulus_gpa": 20.187, "shear_modulus_gpa": 8.833, "failures": [], "structure_from_the_learned_potential": {"cubic_cell_side_angstrom": 14.266, "positions_angstrom": {"As": [[13.157, 5.748, 6.335], [11.8, 7.383, 7.542], [3.674, 9.645, 12.776], [7.05, 13.688, 11.169], [7.857, 3.894, 13.88], [2.433, 4.807, 10.854], [11.266, 12.354, 7.693], [3.527, 2.78, 8.154], [1.038, 2.76, 10.961], [12.825, 0.538, 11.334], [5.957, 9.978, 8.873], [7.42, 1.472, 13.993], [6.701, 10.118, 11.221], [13.011, 12.458, 10.707], [5.749, 4.802, 12.938], [7.267, 11.941, 8.14], [4.679, 10.157, 0.771], [11.502, 3.943, 6.002], [5.773, 13.717, 9.01], [1.674, 3.653, 6.734], [8.453, 6.315, 10.636], [5.253, 8.163, 11.65], [10.661, 12.056, 10.078], [2.91, 1.103, 11.091], [13.657, 12.809, 8.331], [14.069, 4.428, 8.269], [11.403, 0.587, 5.007], [8.836, 6.968, 12.983], [5.347, 12.113, 12.032], [0.969, 6.294, 9.488], [11.101, 0.579, 7.452], [14.2, 0.288, 13.364], [6.373, 11.796, 0.008], [13.383, 1.011, 8.325], [0.796, 1.317, 6.508], [6.43, 7.109, 13.556]], "Sb": [[12.815, 9.673, 6.425], [14.128, 6.595, 1.403], [9.512, 9.605, 12.999], [5.471, 8.061, 2.356], [10.381, 3.428, 3.555], [5.544, 13.386, 2.084], [9.757, 6.671, 5.941], [2.628, 9.869, 7.129], [4.851, 4.794, 9.365], [2.484, 6.616, 4.411], [13.218, 9.264, 11.392], [9.571, 3.498, 7.868], [8.941, 13.865, 4.892], [2.257, 13.276, 12.657], [10.191, 6.816, 1.708], [13.198, 9.316, 2.461], [0.477, 2.915, 13.61], [5.477, 2.61, 6.279], [12.512, 14.198, 1.199], [5.992, 6.664, 5.84], [8.47, 3.665, 11.273], [10.877, 5.434, 9.706], [3.961, 4.696, 0.714], [10.421, 11.528, 2.157], [0.744, 0.221, 3.986], [10.367, 0.419, 12.458], [1.833, 5.757, 13.335], [3.044, 14.037, 7.082], [2.628, 11.029, 2.427], [7.636, 10.054, 4.789]], "Se": [[11.11, 1.873, 0.229], [1.757, 13.559, 10.02], [6.231, 11.932, 5.982], [10.899, 9.611, 10.047], [4.597, 5.034, 4.245], [8.544, 5.228, 2.948], [8.751, 9.667, 1.334], [8.495, 2.295, 4.908], [3.731, 10.885, 9.247], [7.015, 1.184, 7.942], [1.738, 8.307, 12.826], [4.1, 0.81, 4.923], [11.051, 3.709, 11.67], [2.12, 12.014, 5.72], [2.954, 13.473, 1.502], [4.779, 8.94, 4.763], [11.229, 7.626, 3.999], [0.501, 10.918, 0.989], [0.403, 9.063, 4.609], [13.793, 1.915, 2.526], [5.948, 1.635, 1.61], [10.064, 11.138, 4.767], [13.472, 6.593, 11.134], [2.916, 2.387, 0.098], [8.345, 8.803, 6.913], [8.866, 13.646, 2.276], [0.309, 9.573, 8.366], [11.975, 8.803, 13.651], [5.903, 1.298, 12.117], [2.882, 7.766, 2.04], [12.919, 13.018, 4.651], [0.784, 5.021, 3.253], [10.956, 12.43, 13.536], [7.376, 4.944, 7.683], [4.187, 6.778, 7.774], [12.084, 5.053, 1.116]]}}, "structure_relaxed_by_dft": {"cubic_cell_side_angstrom": 14.31, "positions_angstrom": {"As": [[13.17, 5.928, 6.213], [11.867, 7.615, 7.493], [3.46, 9.568, 12.784], [6.974, 13.571, 11.283], [8.029, 3.819, 13.885], [2.387, 5.053, 10.569], [11.659, 12.26, 7.7], [3.522, 2.77, 8.11], [0.984, 3.056, 10.997], [12.686, 0.599, 11.305], [5.788, 9.929, 8.87], [7.376, 1.436, 14.153], [6.558, 9.969, 11.208], [13.157, 12.548, 10.821], [5.795, 4.635, 13.201], [7.204, 11.868, 8.231], [4.664, 9.981, 0.685], [11.531, 4.063, 5.99], [5.751, 13.699, 9.086], [1.762, 3.713, 6.628], [8.169, 6.256, 10.681], [5.019, 8.036, 11.69], [10.836, 12.077, 10.052], [2.9, 1.504, 11.13], [13.946, 12.931, 8.467], [14.183, 4.627, 8.123], [11.435, 0.637, 5.216], [8.672, 6.955, 13.024], [5.29, 11.95, 12.113], [0.934, 6.592, 9.31], [11.2, 0.406, 7.662], [14.134, 0.878, 13.286], [6.47, 11.473, 14.285], [13.505, 1.097, 8.403], [0.792, 1.389, 6.427], [6.28, 7.029, 13.638]], "Sb": [[12.878, 9.755, 6.108], [14.181, 6.445, 1.346], [9.374, 9.637, 13.089], [5.578, 7.961, 2.258], [10.336, 3.487, 3.576], [5.889, 13.012, 2.07], [9.795, 6.785, 5.964], [2.49, 9.928, 7.016], [4.854, 4.766, 9.318], [2.604, 6.484, 4.375], [13.088, 9.193, 11.471], [9.685, 3.521, 7.924], [8.969, 13.941, 4.941], [2.094, 13.828, 12.753], [10.071, 6.867, 1.781], [13.424, 9.198, 2.358], [0.747, 3.725, 13.65], [5.583, 2.541, 6.334], [12.551, 0.061, 1.04], [6.088, 6.617, 5.873], [8.569, 3.621, 11.279], [10.681, 5.716, 9.701], [4.585, 4.042, 1.265], [10.542, 11.494, 2.294], [0.629, 0.405, 3.87], [10.254, 0.292, 12.5], [2.758, 5.889, 13.042], [3.009, 14.075, 6.933], [2.852, 11.018, 2.498], [7.544, 10.129, 4.789]], "Se": [[11.009, 1.906, 0.095], [1.971, 13.844, 10.109], [6.176, 11.973, 6.061], [10.758, 9.634, 10.254], [4.716, 4.804, 4.438], [8.469, 5.283, 3.138], [8.797, 9.686, 1.468], [8.466, 2.306, 4.971], [3.588, 10.96, 9.14], [7.069, 1.109, 8.088], [1.541, 8.156, 12.985], [4.22, 0.776, 4.882], [11.131, 4.029, 11.662], [2.062, 12.058, 5.554], [3.319, 13.371, 1.641], [4.788, 8.794, 4.724], [11.133, 7.828, 4.003], [0.661, 10.866, 1.044], [0.566, 8.86, 4.506], [13.523, 2.09, 2.568], [5.985, 1.889, 1.769], [10.01, 11.2, 4.866], [13.486, 6.599, 10.998], [2.749, 2.405, 0.342], [8.228, 8.823, 6.929], [9.183, 13.757, 2.326], [0.141, 9.794, 8.221], [11.818, 8.683, 13.692], [5.809, 1.11, 12.33], [3.079, 7.258, 1.896], [12.979, 13.156, 4.672], [0.709, 5.009, 3.36], [11.035, 12.429, 13.593], [7.422, 4.862, 7.728], [4.241, 6.797, 7.785], [11.981, 5.088, 1.333]]}}, "run_times": ["melt and quench on a learned NEP in LAMMPS, and an anneal on PET-MAD-S 1.6, 6 runs (98 to 102 atoms): 772 to 1,178 s each on 4 vCPUs (AMD EPYC, Intel Xeon).", "r²SCAN+rVV10 relaxation in VASP, 6 runs (98 to 102 atoms): 893 to 2,186 s each on 16 vCPUs (AMD EPYC, Intel Xeon).", "r²SCAN response to a field in VASP, 2 runs (98 to 99 atoms): 2,693 to 8,177 s each on 16 vCPUs (AMD EPYC).", "r²SCAN+rVV10 force constants in VASP, 2 runs (98 to 99 atoms): 541 to 872 s each on 16 vCPUs (AMD EPYC, Intel Xeon).", "r²SCAN+rVV10 elastic constants in VASP, 6 runs (98 to 102 atoms): 803 to 1,860 s each on 16 vCPUs (AMD EPYC, Intel Xeon).", "HSE06 levels in VASP, 4 runs (98 to 99 atoms): 217 to 254 s each on 16 vCPUs (AMD EPYC).", "r²SCAN optical spectrum in VASP, 4 runs (98 to 99 atoms): 516 to 1,262 s each on 16 vCPUs (AMD EPYC).", "r²SCAN response to a field in VASP, with no result, 2 runs: 85 to 3,947 s each on 16 vCPUs (AMD EPYC, Intel Xeon)."]}